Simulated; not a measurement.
{"material": "ScPd₂Ga on N-terminated diamond(111)", "family": "contacts to diamond", "design": {"semiconductor": "diamond", "face": "(111)", "contact": "ScPd2Ga", "termination": "N"}, "name": "ScPd₂Ga on N-terminated diamond(111)", "semiconductor": "diamond", "semiconductor_face": "(111)", "contact": "ScPd2Ga", "contact_structure": "relaxed from COD 1523491", "contact_space_group": "Fm-3m", "spin": "none, so any magnetic order is left out", "terminating_element": "N", "segregated_element": null, "method": "Periodic cells of alternating semiconductor and contact, each with two interfaces and its own orientation of the contact, which takes the strain. The learned potential PET-MAD chose each cell's endings and arrangement. Our DFT code then relaxed all but the semiconductor's middle in r²SCAN (PAW, 480 eV). A barrier joins r²SCAN's Fermi level to the bulk's HSE06 band edges through the electrostatic potential in that middle, with spin–orbit coupling in the valence edge. It and the interface energy are means of the cell's two interfaces. The interface energy is against the bulk semiconductor and the strained contact, whose strain energy is the learned potential's, at the chemical potentials given, which are in the middle of any range that is left free, and against the pure element for any added atoms. That with no reservoir has each cell at the potentials that favour it least, of those that the two crystals allow. A relaxation has settled once its forces are under 0.12 eV/Å and the next step promises under 0.03 eV, or once they are under 0.35 eV/Å and two steps have gained under 0.03 eV.", "check_against_measurements": {"summary": "This method failed its comparison with measurements on such contacts. Against published hole barriers of 38 contacts on bare or terminated diamond, it was 0.62 eV off (root mean square), and 0.31 eV too high on average. The difference between two contacts or terminations was 0.66 eV off, which ties with the 0.67 eV of predicting none. Compounds and interface energies are unchecked. That comparison came before terminated faces were made to keep their order, and a rerun of most of those cases was no better. The calculated gap is 5.30 eV, against a measured 5.47 (as quoted by Baumann and Nemanich, Journal of Applied Physics 83, 2072, 1998). So these values are this method's, and aren't known to be a real contact's.", "properties": {}}, "notes": ["with one cell, the barrier is that of the arrangement found, and another search could give a different one", "every interface is clean and at 0 K; the search lets the outer 3 to 4 Å of each crystal mix, which for a reactive metal can take up most or all of the contact, as that may be only 11 Å thick", "the search is short and can miss the lowest arrangement, and the barriers have no image lowering or band bending", "the k-mesh is shifted to leave out the zone's centre, so states at a band's very edge aren't sampled; a negative barrier means that the Fermi level lies in the band, and its size is rough", "VASP supplied the band edges' small steps from the k-mesh to the true extrema, and the spin–orbit shift", "each face has one terminating atom for each of its outer atoms, and the search favoured arrangements that keep that layer on it under the contact"], "electron_barrier_eV": 0.59, "hole_barrier_eV": 4.71, "hse06_band_gap_eV": 5.3, "interface_energy_J_per_m2": 4.22, "interface_energy_with_no_reservoir_J_per_m2": 5.39, "values_are": "means over the cells", "cells_without_a_result": 0, "barrier_standard_error_eV": 0.17, "barrier_standard_error_is": "from the 0.17 eV by which such a contact's cells usually scatter", "chemical_potentials_against_the_elements_eV": {"C": 0.0, "Sc": -1.2, "Pd": -0.6, "Ga": -1.2}, "cells": [{"contact_face": "(111)", "contact_strains_percent": [-2.7, -2.7], "area_angstrom2": 32.9, "formula": "C108Ga6N12Pd12Sc8", "electron_barrier_eV": 0.59, "hole_barrier_eV": 4.71, "interface_energy_J_per_m2": 4.22, "k_mesh": [6, 4, 1], "largest_force_eV_per_angstrom": 0.334, "relaxation_settled": true, "thickest_mixed_layer_angstrom": 0.0, "contact_atoms": 26, "contact_atoms_over_3.6_angstrom_from_the_semiconductors": 22, "structure_from_the_learned_potential": {"lattice_angstrom": [[0.0, 4.361, 0.0], [-7.553, 0.0, 0.0], [2.518, 1.447, 34.744]], "species": ["Pd", "Pd", "Ga", "Ga", "Pd", "Pd", "Sc", "Sc", "N", "N", "N", "N", "N", "N", "C", "C", "C", "C", "C", "C", "C", "C", "C", "C", "C", "C", "C", "C", "C", "C", "C", "C", "C", "C", "C", "C", "C", "C", "C", "C", "C", "C", "C", "C", "C", "C", "C", "C", "C", "C", "C", "C", "C", "C", "C", "C", "C", "C", "C", "C", "C", "C", "C", "C", "C", "C", "C", "C", "C", "C", "C", "C", "C", "C", "C", "C", "C", "C", "C", "C", "C", "C", "C", "C", "C", "C", "C", "C", "C", "C", "C", "C", "C", "C", "C", "C", "C", "C", "C", "C", "C", "C", "C", "C", "C", "C", "C", "C", "C", "C", "C", "C", "C", "C", "C", "C", "C", "C", "C", "C", "C", "C", "N", "N", "N", "N", "N", "N", "Sc", "Sc", "Pd", "Pd", "Ga", "Ga", "Pd", "Pd", "Sc", "Sc", "Pd", "Pd", "Ga", "Ga", "Pd", "Pd", "Sc", "Sc"], "cartesian_positions_angstrom": [[-6.298, 0.724, -15.552], [-2.521, 2.904, -15.552], [-1.262, 0.724, -14.508], [-5.039, 2.905, -14.508], [-0.004, 2.905, -13.927], [-3.78, 0.725, -13.926], [-6.299, 0.726, -12.717], [-2.522, 2.907, -12.716], [-7.531, 0.014, -10.525], [-2.516, 4.344, -10.526], [-5.057, 0.004, -10.528], [-3.756, 2.186, -10.526], [-6.29, 2.154, -10.529], [-1.266, 2.192, -10.526], [-7.542, 2.913, -10.009], [-3.781, 0.723, -10.004], [-1.255, 0.73, -10.001], [-5.034, 2.906, -10.001], [-6.29, 0.725, -9.947], [-2.512, 2.908, -9.951], [-7.552, 2.91, -8.476], [-1.261, 0.728, -8.47], [-3.775, 0.722, -8.476], [-5.035, 2.903, -8.471], [-6.292, 0.728, -8.453], [-2.518, 2.903, -8.454], [-2.523, 1.447, -7.953], [-6.293, 3.633, -7.956], [-1.258, 3.635, -7.954], [-7.553, 1.457, -7.953], [-5.028, 1.449, -7.956], [-3.778, 3.634, -7.958], [-2.522, 1.452, -6.407], [-5.035, 1.455, -6.41], [-6.299, 3.628, -6.411], [-7.561, 1.455, -6.403], [-1.259, 3.635, -6.405], [-3.784, 3.636, -6.414], [-5.042, 4.359, -5.905], [-1.266, 2.182, -5.892], [-3.78, 2.184, -5.9], [-6.295, 2.179, -5.901], [-7.552, -0.003, -5.896], [-2.524, -0.002, -5.899], [-1.251, 2.174, -4.356], [-3.772, 2.184, -4.361], [-5.035, 0.001, -4.365], [-6.291, 2.18, -4.362], [-7.551, -0.003, -4.358], [-2.512, -0.003, -4.356], [-3.774, 0.727, -3.857], [-5.033, 2.909, -3.854], [-1.254, 0.722, -3.85], [-2.509, 2.903, -3.853], [-6.294, 0.727, -3.855], [-7.549, 2.905, -3.853], [-3.777, 0.727, -2.313], [-5.036, 2.907, -2.313], [-1.259, 0.727, -2.313], [-2.518, 2.907, -2.313], [-6.294, 0.727, -2.313], [-7.553, 2.907, -2.313], [-2.518, 1.454, -1.799], [-3.777, 3.634, -1.799], [0.0, 1.454, -1.799], [-1.259, 3.634, -1.799], [-5.036, 1.454, -1.799], [-6.294, 3.634, -1.799], [-2.518, 1.454, -0.257], [-3.777, 3.634, -0.257], [0.0, 1.454, -0.257], [-1.259, 3.634, -0.257], [-5.036, 1.454, -0.257], [-6.294, 3.634, -0.257], [-1.259, 2.18, 0.257], [-2.518, 4.361, 0.257], [-6.294, 2.18, 0.257], [0.0, 4.361, 0.257], [-3.777, 2.18, 0.257], [-5.036, 4.361, 0.257], [-1.259, 2.18, 1.799], [-2.518, 4.361, 1.799], [-6.294, 2.18, 1.799], [0.0, 4.361, 1.799], [-3.777, 2.18, 1.799], [-5.036, 4.361, 1.799], [0.0, 2.907, 2.313], [-1.259, 0.727, 2.313], [-5.036, 2.907, 2.313], [-6.294, 0.727, 2.313], [-2.518, 2.907, 2.313], [-3.777, 0.727, 2.313], [0.006, 2.905, 3.857], [-1.261, 0.726, 3.859], [-5.032, 2.911, 3.853], [-6.291, 0.726, 3.852], [-2.519, 2.905, 3.853], [-3.779, 0.73, 3.86], [-1.26, 3.629, 4.365], [-3.773, 3.635, 4.369], [-6.29, 3.634, 4.366], [-5.04, 1.459, 4.37], [-7.549, 1.451, 4.369], [-2.518, 1.454, 4.372], [-1.262, 3.635, 5.911], [-3.775, 3.643, 5.912], [-0.002, 1.461, 5.915], [-5.033, 1.449, 5.915], [-6.285, 3.639, 5.911], [-2.511, 1.454, 5.914], [0.0, 0.002, 6.414], [-3.773, 2.185, 6.407], [-5.029, 4.362, 6.428], [-2.518, 4.366, 6.431], [-6.289, 2.182, 6.426], [-1.26, 2.185, 6.431], [-7.556, 0.006, 7.916], [-3.772, 2.18, 7.908], [-1.258, 2.176, 7.96], [-6.292, 2.185, 7.964], [-5.04, 4.37, 7.949], [-2.521, -0.005, 7.964], [-1.253, 0.715, 8.484], [-3.782, 0.742, 8.468], [-7.558, 2.928, 8.482], [-2.532, 2.897, 8.484], [-6.308, 0.719, 8.484], [-5.013, 2.913, 8.471], [-0.001, 4.356, 10.673], [-3.778, 2.174, 10.67], [-6.295, 2.173, 11.872], [-2.519, 4.352, 11.872], [-1.259, 2.171, 12.456], [-5.035, 4.352, 12.456], [-3.776, 2.17, 13.497], [-7.553, 4.35, 13.498], [-2.518, 4.352, 14.508], [-6.294, 2.172, 14.508], [-5.036, 4.353, 15.411], [-1.26, 2.173, 15.411], [-3.778, 2.172, 16.346], [-7.554, 4.353, 16.346], [-2.519, 4.355, 17.282], [-6.296, 2.174, 17.282], [-1.261, 2.173, 18.181], [-5.038, 4.353, 18.181]]}, "structure_relaxed_in_r2scan": {"lattice_angstrom": [[0.0, 4.361, 0.0], [-7.553, 0.0, 0.0], [2.5, 1.43, 35.134]], "species": ["Pd", "Pd", "Ga", "Ga", "Pd", "Pd", "Sc", "Sc", "N", "N", "N", "N", "N", "N", "C", "C", "C", "C", "C", "C", "C", "C", "C", "C", "C", "C", "C", "C", "C", "C", "C", "C", "C", "C", "C", "C", "C", "C", "C", "C", "C", "C", "C", "C", "C", "C", "C", "C", "C", "C", "C", "C", "C", "C", "C", "C", "C", "C", "C", "C", "C", "C", "C", "C", "C", "C", "C", "C", "C", "C", "C", "C", "C", "C", "C", "C", "C", "C", "C", "C", "C", "C", "C", "C", "C", "C", "C", "C", "C", "C", "C", "C", "C", "C", "C", "C", "C", "C", "C", "C", "C", "C", "C", "C", "C", "C", "C", "C", "C", "C", "C", "C", "C", "C", "C", "C", "C", "C", "C", "C", "C", "C", "N", "N", "N", "N", "N", "N", "Sc", "Sc", "Pd", "Pd", "Ga", "Ga", "Pd", "Pd", "Sc", "Sc", "Pd", "Pd", "Ga", "Ga", "Pd", "Pd", "Sc", "Sc"], "cartesian_positions_angstrom": [[-6.284, 0.739, -15.68], [-2.507, 2.92, -15.68], [-1.247, 0.741, -14.751], [-5.024, 2.922, -14.752], [0.002, 2.923, -14.028], [-3.775, 0.742, -14.028], [-6.286, 0.744, -12.942], [-2.509, 2.923, -12.941], [-7.539, 0.0, -10.529], [-2.513, 4.318, -10.529], [-5.05, 0.001, -10.533], [-3.769, 2.177, -10.533], [-6.284, 2.144, -10.536], [-1.269, 2.174, -10.53], [-7.55, 2.894, -10.034], [-3.778, 0.712, -10.034], [-1.252, 0.72, -10.026], [-5.027, 2.908, -10.029], [-6.296, 0.732, -9.987], [-2.522, 2.902, -9.988], [-7.551, 2.899, -8.49], [-1.256, 0.717, -8.487], [-3.778, 0.717, -8.49], [-5.032, 2.901, -8.491], [-6.292, 0.724, -8.47], [-2.517, 2.899, -8.472], [-2.517, 1.445, -7.971], [-6.291, 3.63, -7.976], [-1.257, 3.625, -7.97], [-7.552, 1.448, -7.97], [-5.032, 1.45, -7.971], [-3.776, 3.627, -7.97], [-2.518, 1.449, -6.423], [-5.031, 1.455, -6.426], [-6.295, 3.629, -6.428], [-7.555, 1.453, -6.423], [-1.258, 3.634, -6.423], [-3.778, 3.635, -6.424], [-5.036, 4.361, -5.913], [-1.259, 2.18, -5.91], [-3.776, 2.181, -5.911], [-6.293, 2.177, -5.912], [-7.553, -0.003, -5.91], [-2.518, -0.002, -5.91], [-1.256, 2.181, -4.368], [-3.777, 2.182, -4.369], [-5.039, 0.001, -4.371], [-6.293, 2.18, -4.371], [-7.554, -0.0, -4.368], [-2.519, -0.002, -4.37], [-3.778, 0.726, -3.856], [-5.036, 2.909, -3.854], [-1.261, 0.726, -3.855], [-2.516, 2.906, -3.854], [-6.297, 0.727, -3.854], [-7.55, 2.908, -3.853], [-3.777, 0.727, -2.313], [-5.036, 2.907, -2.313], [-1.259, 0.727, -2.313], [-2.518, 2.907, -2.313], [-6.294, 0.727, -2.313], [-7.553, 2.907, -2.313], [-2.518, 1.454, -1.799], [-3.777, 3.634, -1.799], [0.0, 1.454, -1.799], [-1.259, 3.634, -1.799], [-5.036, 1.454, -1.799], [-6.294, 3.634, -1.799], [-2.518, 1.454, -0.257], [-3.777, 3.634, -0.257], [0.0, 1.454, -0.257], [-1.259, 3.634, -0.257], [-5.036, 1.454, -0.257], [-6.294, 3.634, -0.257], [-1.259, 2.18, 0.257], [-2.518, 4.361, 0.257], [-6.294, 2.18, 0.257], [0.0, 4.361, 0.257], [-3.777, 2.18, 0.257], [-5.036, 4.361, 0.257], [-1.259, 2.18, 1.799], [-2.518, 4.361, 1.799], [-6.294, 2.18, 1.799], [0.0, 4.361, 1.799], [-3.777, 2.18, 1.799], [-5.036, 4.361, 1.799], [0.0, 2.907, 2.313], [-1.259, 0.727, 2.313], [-5.036, 2.907, 2.313], [-6.294, 0.727, 2.313], [-2.518, 2.907, 2.313], [-3.777, 0.727, 2.313], [-0.002, 2.91, 3.855], [-1.261, 0.73, 3.855], [-5.035, 2.91, 3.853], [-6.296, 0.729, 3.854], [-2.517, 2.91, 3.854], [-3.78, 0.729, 3.854], [-1.262, 3.637, 4.368], [-3.776, 3.638, 4.368], [-6.292, 3.634, 4.365], [-5.04, 1.457, 4.368], [-7.554, 1.458, 4.37], [-2.52, 1.456, 4.366], [-1.26, 3.639, 5.914], [-3.778, 3.643, 5.914], [-0.0, 1.46, 5.916], [-5.037, 1.46, 5.913], [-6.294, 3.64, 5.911], [-2.517, 1.458, 5.913], [-0.002, 0.006, 6.412], [-3.777, 2.188, 6.413], [-5.038, 4.37, 6.429], [-2.517, 4.368, 6.435], [-6.295, 2.188, 6.433], [-1.259, 2.188, 6.43], [-7.554, -0.001, 7.928], [-3.774, 2.185, 7.929], [-1.266, 2.192, 7.969], [-6.29, 2.189, 7.976], [-5.042, 4.372, 7.968], [-2.512, 0.011, 7.978], [-1.24, 0.735, 8.472], [-3.781, 0.768, 8.474], [-7.557, 2.944, 8.475], [-2.53, 2.914, 8.476], [-6.31, 0.729, 8.471], [-5.02, 2.914, 8.472], [-0.012, 4.346, 10.854], [-3.789, 2.166, 10.855], [-6.299, 2.166, 11.951], [-2.522, 4.347, 11.951], [-1.272, 2.168, 12.645], [-5.048, 4.348, 12.646], [-3.788, 2.17, 13.605], [-7.565, 4.35, 13.605], [-2.528, 4.35, 14.637], [-6.304, 2.169, 14.637], [-5.041, 4.348, 15.658], [-1.265, 2.168, 15.658], [-3.785, 2.169, 16.523], [-7.562, 4.35, 16.523], [-2.529, 4.351, 17.379], [-6.306, 2.17, 17.379], [-1.267, 2.169, 18.407], [-5.044, 4.35, 18.408]]}}], "notes_on_the_results": {"notes": ["the search could add or remove atoms at the chemical potentials given, as if from a reservoir, and the interface energy includes what that gained; had the two crystals been their only source, with pure elements left over, the same cells would give 5.39 J/m², or less if those elements reacted in turn"]}, "run_times": ["structure search with the learned potential PET-MAD (146 atoms): 896 s on 16 vCPUs (AMD EPYC).", "r²SCAN relaxation in our DFT code (146 atoms): 206 s on 16 vCPUs (AMD EPYC).", "r²SCAN single point in our DFT code (146 atoms): 672 s on 16 vCPUs (Intel Xeon)."]}